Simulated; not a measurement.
{"title": "Cu dissolved in WC", "series": ["Cu in conducting carbides, between the sites", "Cu in conducting carbides, on a metal's site", "Cu in conducting carbides, on a non-metal's site", "Guests in WC, between the sites", "Guests in WC, on the C site", "Guests in WC, on the W site"], "method": "Plane-wave PAW DFT in our DFT code, in a neutral periodic cell of the ideal crystal, of fixed size, at 0 K, with no zero-point energy or spin–orbit coupling. The learned potential PET-OMat-S 1.0 proposed starting structures, and gives none of the values. r²SCAN relaxed them with quicker settings: a 2×2×2 k-mesh, a smearing of 0.2 eV, coarser grids, larger cores for a host's late metals, and plane waves that fade out around 390 eV. r²SCAN's energies are single points at those structures, on a 6×6×6 mesh (interpolated from a coarser one) with that cutoff at 450 eV and a search for lower electronic and magnetic states, and are extrapolated from a smearing of 0.1 eV to none. PBEsol, RPBE and optB86b-vdW gave single points on the coarse mesh, with spin only where r²SCAN has moments and with those structures stretched to each one's own lattice, and take r²SCAN's correction for the mesh.", "definitions": "A solution energy is that of putting one guest atom in the crystal, and is positive where that costs energy. The guest comes from face-centred cubic Cu. A removed host atom goes to a reservoir at either of two limits. Each is where the host meets that pure element (body-centred cubic W; diamond) or, if that comes first, where the other element's vacancies cost nothing. Each method has its own limits, which are named as in r²SCAN. These are outer bounds, which ignore antisites, the host's other compounds and any that the guest would form. A relaxation volume is by how much the defect would swell the crystal at a fixed shape (which the bulk modulus also assumes), from the cell's pressure. The strain energy is roughly what that swelling would take off the solution energy, and hasn't been taken off. A route's highest saddle includes the making of any vacancy, and so is its activation energy in equilibrium, along its easiest direction. Routes and sites that aren't listed aren't compared, and may be lower.", "known_errors": "These solution energies haven't been checked against measurements. Interstitials' barriers in compounds haven't been checked against measurements. In compounds, activation energies were on average 51% off the measured ones, and 9 of 10 were too high. That misses our mark for the values. In tests, a final mesh 1.6 times as dense moved 9 solution energies by 0.03 eV on average (0.9% of their size, and 0.06 eV at most). Cells of twice the size moved 15 solution energies by 0.05 eV on average (1.4% of their size, and 0.19 eV at most). VASP in our DFT code's place moved 9 solution energies by 0.01 eV on average (0.3% of their size, and 0.03 eV at most).", "host": {"name": "WC", "structure": "WC type", "space_group": "P-6m2 (187)", "r²SCAN lattice constants, Å": [2.913, 2.913, 2.836], "r²SCAN bulk modulus, GPa": 404, "supercell": "128 sites, at least 11.34 Å from their images", "formation energy, eV per atom": {"r²SCAN": -0.23, "PBEsol": -0.25, "RPBE": -0.2, "optB86b-vdW": -0.25}, "r²SCAN mean Bader charges, e": {"W": 1.49, "C": -1.49}, "r²SCAN chemical potentials, in eV from the pure elements'": {"W-rich": {"W": 0.0, "C": -0.46}, "C-rich": {"W": -0.46, "C": 0.0}}}, "sites": {"on the W site": {"solution energy, eV": {"against pure W": {"r²SCAN": 4.64, "PBEsol": 4.66, "RPBE": 4.42, "optB86b-vdW": 4.6}, "W-rich": {"r²SCAN": 4.64, "PBEsol": 4.66, "RPBE": 4.42, "optB86b-vdW": 4.6}, "C-rich": {"r²SCAN": 4.18, "PBEsol": 4.17, "RPBE": 4.01, "optB86b-vdW": 4.1}}, "agreement": "r²SCAN, PBEsol, RPBE and optB86b-vdW put its value against pure W from 4.42 to 4.66 eV, a spread of 5% of r²SCAN's value.", "in r²SCAN": {"guest's nearest atoms' distances, Å": {"C": [2.28, 2.28, 2.3, 2.3, 2.3, 2.3], "W": [2.79, 2.79, 2.89, 2.89, 2.9, 2.9, 2.91, 2.91]}, "guest's Bader charge, e": 0.49, "guest's Bader volume, Å³": 10.0, "guest's moment, μB": 0.0, "relaxation volume, Å³": -0.8, "those distances in the perfect crystal, Å": {"C": [2.2, 2.2, 2.2, 2.2, 2.2, 2.2], "W": [2.84, 2.84]}, "guest's distance from the site, Å": 0.01, "largest move of a host atom, Å": 0.1, "strain energy of the fixed cell, eV": 0.0, "atoms around the guest (x y z from it, Å)": "C 1.52 -0.88 1.46; C 1.52 -0.88 -1.46; C -1.55 -0.88 1.46; C -0.01 1.78 -1.46; C -1.55 -0.88 -1.46; C -0.01 1.78 1.46; W -0.01 0.01 -2.79; W -0.01 0.01 2.79; W 1.45 -2.50 0.00; W 2.89 -0.01 0.00; W -1.48 -2.49 0.00; W 1.42 2.52 0.00; W -2.91 -0.01 0.00; W -1.44 2.53 0.00"}}, "on the C site": {"solution energy, eV": {"against pure C": {"r²SCAN": 6.56, "PBEsol": 6.39, "RPBE": 6.33, "optB86b-vdW": 6.33}, "W-rich": {"r²SCAN": 6.1, "PBEsol": 5.9, "RPBE": 5.93, "optB86b-vdW": 5.84}, "C-rich": {"r²SCAN": 6.56, "PBEsol": 6.39, "RPBE": 6.33, "optB86b-vdW": 6.33}}, "agreement": "r²SCAN, PBEsol, RPBE and optB86b-vdW put its value against pure C from 6.33 to 6.56 eV, a spread of 4% of r²SCAN's value.", "in r²SCAN": {"guest's nearest atoms' distances, Å": {"W": [2.32, 2.32, 2.32, 2.32, 2.32, 2.32], "C": [2.85, 2.85, 2.91, 2.91, 2.91, 2.91, 2.91, 2.92]}, "guest's Bader charge, e": -0.48, "guest's Bader volume, Å³": 10.5, "guest's moment, μB": 0.0, "relaxation volume, Å³": 9.2, "those distances in the perfect crystal, Å": {"W": [2.2, 2.2, 2.2, 2.2, 2.2, 2.2], "C": [2.84, 2.84]}, "guest's distance from the site, Å": 0.0, "largest move of a host atom, Å": 0.13, "strain energy of the fixed cell, eV": 0.08, "atoms around the guest (x y z from it, Å)": "W -1.53 0.89 1.51; W 0.00 -1.77 -1.51; W 0.00 -1.77 1.51; W -1.53 0.89 -1.51; W 1.53 0.88 -1.51; W 1.53 0.88 1.51; C 0.00 0.00 2.85; C 0.00 0.00 -2.85; C -2.91 0.02 0.00; C -1.44 -2.53 0.00; C -1.47 2.51 0.00; C 1.44 -2.53 0.00; C 1.48 2.51 0.00; C 2.92 0.02 0.00"}}, "added, as an interstitial": {"solution energy, eV": {"r²SCAN": 6.38, "PBEsol": 6.34, "RPBE": 6.44, "optB86b-vdW": 6.41}, "agreement": "r²SCAN, PBEsol, RPBE and optB86b-vdW put it from 6.34 to 6.44 eV, a spread of 2% of r²SCAN's value.", "in r²SCAN": {"form": "The guest lies off the sites, 1.68 Å from the nearest.", "guest's nearest atoms' distances, Å": {"C": [1.84, 1.84, 1.84], "W": [2.33, 2.33, 2.33, 2.33, 2.33, 2.33]}, "guest's Bader charge, e": -0.2, "guest's Bader volume, Å³": 8.1, "guest's moment, μB": 0.0, "relaxation volume, Å³": 13.2, "atoms around the guest (x y z from it, Å)": "C -1.59 0.92 0.00; C 0.00 -1.84 0.00; C 1.59 0.92 0.00; W 1.56 -0.90 1.48; W 1.56 -0.90 -1.48; W -1.56 -0.90 1.48; W 0.00 1.80 1.48; W 0.00 1.80 -1.48; W -1.56 -0.90 -1.48; C -1.47 0.85 2.84; C -1.47 0.85 -2.84; C 1.47 0.85 2.84; C 0.00 -1.70 2.84; C 1.47 0.85 -2.84; C 0.00 -1.70 -2.84; C 2.94 -1.70 0.00; C -2.94 -1.70 0.00; C 0.00 3.39 0.00", "strain energy of the fixed cell, eV": 0.17}}}, "compared": {"W-rich": {"lowest of these sites": {"r²SCAN": "W site", "PBEsol": "W site", "RPBE": "W site", "optB86b-vdW": "W site"}, "each route's highest saddle over the guest on its lowest site, eV": {"as an interstitial": {"r²SCAN": 5.69, "PBEsol": 5.27, "RPBE": 5.56, "optB86b-vdW": 5.41}, "by W vacancies": {"r²SCAN": 9.11, "PBEsol": 9.54, "RPBE": 8.65, "optB86b-vdW": 9.23}, "by C vacancies": {"r²SCAN": 6.17, "PBEsol": 5.57, "RPBE": 5.68, "optB86b-vdW": 5.62}}, "lowest of these routes": {"r²SCAN": "as an interstitial", "PBEsol": "as an interstitial", "RPBE": "as an interstitial", "optB86b-vdW": "as an interstitial"}}, "C-rich": {"lowest of these sites": {"r²SCAN": "W site", "PBEsol": "W site", "RPBE": "W site", "optB86b-vdW": "W site"}, "each route's highest saddle over the guest on its lowest site, eV": {"as an interstitial": {"r²SCAN": 6.15, "PBEsol": 5.76, "RPBE": 5.97, "optB86b-vdW": 5.9}, "by W vacancies": {"r²SCAN": 8.65, "PBEsol": 9.05, "RPBE": 8.24, "optB86b-vdW": 8.74}, "by C vacancies": {"r²SCAN": 7.56, "PBEsol": 7.04, "RPBE": 6.9, "optB86b-vdW": 7.09}}, "lowest of these routes": {"r²SCAN": "as an interstitial", "PBEsol": "as an interstitial", "RPBE": "as an interstitial", "optB86b-vdW": "as an interstitial"}}}, "run_times": ["r²SCAN relaxation of the perfect supercell, in our DFT code (128 atoms): 47 s on 16 vCPUs (AMD EPYC).", "r²SCAN single points at the full cutoff, on the fine mesh with a search for lower electronic states, and on the coarse mesh, in our DFT code, 6 runs (128 to 129 atoms): 473 to 891 s each on 16 vCPUs (AMD EPYC).", "single points in PBEsol, RPBE, optB86b-vdW, in our DFT code, 4 runs (128 to 129 atoms): 94 to 310 s each on 8 vCPUs (AMD EPYC).", "relaxations of a reference crystal or molecule in each functional, in our DFT code, 8 runs (1 to 8 atoms): 5 to 17 s each on 8 vCPUs (AMD EPYC).", "a search for single sites' forms with the learned potential PET-OMat-S 1.0, which only proposes structures, 2 runs (128 atoms): 43 to 46 s each on 4 vCPUs (Intel Xeon).", "r²SCAN relaxations of one site, in our DFT code, 2 runs (128 atoms): 51 to 60 s each on 8 vCPUs (AMD EPYC).", "a search for forms and paths with the learned potential PET-OMat-S 1.0, which only proposes structures (129 atoms): 3,395 s on 8 vCPUs (AMD EPYC).", "a stretch of the search for the lowest path, which is many r²SCAN relaxations and elastic bands, in our DFT code, 4 runs (129 atoms): 288 to 2,978 s each on 16 vCPUs (AMD EPYC, Intel Xeon).", "a search for forms and paths with the learned potential PET-MAD-S 1.6, which only proposes structures (129 atoms): 2,176 s on 8 vCPUs (Intel Xeon).", "single points in HSE06, in our DFT code (129 atoms): 43 s on one H200."]}